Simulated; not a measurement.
{"formula": "Nb5Si3", "space_group": "I4/mcm", "property": "pair of antisites", "of": {"defect": "Nb and Si on each other's sites", "charge": 0}, "method": {"name": "r²SCAN supercell, relaxed in a fixed cell", "program": "dft", "known_error": "It wasn't checked against measurement; in seven tests a larger cell changed it by up to 0.34 eV, and may change it by more where the two atoms aren't neighbours or leave their sites."}, "notes": ["Two nearby atoms of unlike elements, from among Nb and Si, were exchanged in a supercell of 64 atoms that repeats every 9.3 Å, and all atoms were relaxed in the fixed cell.", "An element's sites are numbered in the order in which the structure lists them."], "caution": "The crystal's structure or ground state is in some doubt; see the notes after the results.", "structure": {"cell": {"a": 6.586, "c": 11.882}, "sites": [["Nb", "4c", 0, 0, 0], ["Nb", "16l", 0.1664, 0.6664, 0.1487], ["Si", "4a", 0, 0, 0.25], ["Si", "8h", 0.3713, 0.8713, 0]], "relaxed_in": "r²SCAN", "starting_structure": "a measured one from the Crystallography Open Database"}, "values": {"energy_to_exchange_two_nearby_atoms_eV": 4.31}, "ground_state": {"method": "r²SCAN", "program": "dft", "energy_above_hull_meV_per_atom": 0, "magnetic_order": "none"}, "notes_on_the_results": {"notes": ["The cheapest pair is Nb2–Si2 (2.60 Å), whose exchange takes 4.31 eV.", "The mean distance to the atoms that were nearest to each site goes from 2.70 to 2.71 Å with Si on Nb2's site and from 2.59 to 2.83 Å with Nb on Si2's site. The distances that shorten by 0.4 Å or more, to under 3.6 Å, are 1 Nb–Si from 3.10 to 2.62 Å, 2 Nb–Si from 3.26 to 2.66 Å, 1 Nb–Nb from 4.19 to 3.32 Å and 2 Nb–Si from 3.94 to 3.26 Å. Besides, 1 Si and 1 Nb move by 0.8 Å.", "A learned potential (PET-OMat) gave DFT its first guesses, and found no other low minimum by pushing the atoms around this pair, leaving aside any in which it goes back. Also relaxed: Nb2–Si2 (2.64 Å), 0.73 eV higher; Nb2–Si1 (2.73 Å), 0.77 eV higher. Further pairs were relaxed only with that potential, which puts Nb1–Si1 (2.97 Å) and Nb1–Si2 (2.59 Å) higher, though it can misrank them.", "The remaining notes are on the crystal's structure and ground state.", "Learned potentials relaxed some other structures of this formula and put them higher, and DFT didn't calculate them, so one may still be lower."]}, "run_times": {"this_property": ["The learned potential PET-OMat, relaxations of a supercell with an antisite pair (64 atoms, 5 defect positions): 26 s on 16 vCPUs (Intel Xeon).", "r²SCAN relaxation in a fixed cell, 4 runs (64 atoms, 3×3×3 k-mesh): from 2.3 min (3 steps) to 9.4 min (7 steps) on 16 vCPUs (AMD EPYC), summing to 22 min.", "r²SCAN single point, 8 runs: from 5 s (16 atoms, 600 k-points) to 7.5 min (64 atoms, 3×3×3 k-mesh, spin-polarised) on 16 vCPUs (AMD EPYC), summing to 28 min.", "r²SCAN single point (16 atoms, 108 k-points): 5 s on 4 vCPUs (AMD EPYC).", "Together these used 13 vCPU-hours.", "Its runs, timed or not, include those on the perfect crystal."]}}